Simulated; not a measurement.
{"formula": "Li4TlF7", "space_group": "F-43m", "property": "phonon spectrum", "method": {"name": "harmonic phonons by finite displacements in r²SCAN", "program": "The DFT code for the forces and phonopy 4.13 for the interpolation, with our own scripts for the force constants and sums", "known_error": "In our tests of r²SCAN on insulators without moments, the highest optical frequency at Γ, without any longitudinal shift, was typically 1.3% from the measured one (91 crystals) and the entropy at 298 K 1.2% (62), with nine in ten within about 6 and 4%, but one soft polar mode was 30% too low."}, "notes": ["The force constants are from frozen waves at 8 distinct wavevectors, on a superlattice that is at least 24 Å across.", "The LO–TO splitting is from Born charges and ε∞ found by perturbation theory with r²SCAN.", "The optical frequencies at Γ are without the shift of the longitudinal modes.", "The sums over the modes are given whether or not the crystal survives to each temperature, and leave out anharmonicity and thermal expansion.", "An instability between the calculated wavevectors could be missed, as could a weak one to a uniform strain.", "The Debye temperature is that of a Debye spectrum with the same mean frequency, and can lie far from the usual one, which rests on the sound waves.", "The dispersion's lines are in the reciprocal axes of the conventional cell, and run from Γ up to the wave that doubles the primitive cell. At ζ = 0 the longitudinal modes have their shift for that direction.", "The vibrations are calculated without spin–orbit coupling, which can shift them with such heavy atoms.", "The remaining notes are on the crystal's structure and ground state.", "The gap of a halide in r²SCAN is typically 25 to 35% too narrow, by our tests."], "values": {"has_imaginary_modes": false, "highest_frequency_cm-1": 617, "optical_frequencies_at_gamma_cm-1": [75, 75, 75, 123, 123, 123, 151, 151, 151, 173, 173, 173, 297, 297, 334, 334, 334, 404, 404, 404, 447, 447, 447, 470, 470, 470, 472, 472, 477, 503, 503, 503, 594], "highest_longitudinal_frequency_at_gamma_cm-1": 617, "frequencies_at_zone_boundary_cm-1": {"L": [40, 40, 94, 98, 100, 100, 132, 132, 140, 142, 142, 175, 210, 210, 234, 255, 295, 295, 349, 349, 366, 366, 421, 447, 452, 454, 454, 469, 469, 482, 482, 495, 495, 547, 576, 609], "X": [55, 55, 78, 86, 122, 122, 135, 135, 142, 142, 169, 191, 223, 223, 236, 254, 277, 277, 290, 360, 403, 403, 404, 420, 436, 456, 456, 466, 486, 486, 491, 491, 507, 545, 586, 590]}, "dispersion_cm-1": {"(ζ, 0, 0)": {"ζ = 0": [0, 0, 0, 75, 75, 75, 123, 123, 124, 151, 151, 151, 173, 173, 188, 297, 297, 334, 334, 336, 404, 404, 408, 447, 447, 447, 470, 470, 472, 472, 477, 502, 503, 503, 594, 617], "ζ = 1/2": [38, 38, 69, 77, 100, 100, 128, 128, 152, 162, 162, 170, 177, 177, 186, 294, 306, 314, 314, 345, 383, 403, 403, 442, 452, 452, 456, 468, 475, 475, 490, 500, 500, 526, 589, 607], "ζ = 1": [55, 55, 78, 86, 122, 122, 135, 135, 142, 142, 169, 191, 223, 223, 236, 254, 277, 277, 290, 360, 403, 403, 404, 420, 436, 456, 456, 466, 486, 486, 491, 491, 507, 545, 586, 590]}, "(ζ, ζ, 0)": {"ζ = 0": [0, 0, 0, 75, 75, 75, 123, 123, 124, 151, 151, 151, 173, 173, 188, 297, 297, 334, 334, 336, 404, 404, 408, 447, 447, 447, 470, 470, 472, 472, 477, 502, 503, 503, 594, 617], "ζ = 1/2": [42, 57, 82, 90, 106, 107, 122, 141, 149, 154, 171, 172, 181, 183, 224, 276, 299, 303, 321, 348, 366, 401, 409, 445, 448, 453, 454, 464, 470, 483, 489, 492, 502, 543, 584, 601], "ζ = 1": [55, 55, 78, 86, 122, 122, 135, 135, 142, 142, 169, 191, 223, 223, 236, 254, 277, 277, 290, 360, 403, 403, 404, 420, 436, 456, 456, 466, 486, 486, 491, 491, 507, 545, 586, 590]}, "(ζ, ζ, ζ)": {"ζ = 0": [0, 0, 0, 75, 75, 75, 123, 123, 124, 151, 151, 151, 173, 173, 188, 297, 297, 334, 334, 336, 404, 404, 408, 447, 447, 447, 470, 470, 472, 472, 477, 502, 503, 503, 594, 617], "ζ = 1/4": [28, 28, 69, 84, 90, 90, 123, 123, 146, 159, 160, 160, 179, 179, 188, 305, 305, 310, 332, 332, 389, 389, 414, 447, 450, 450, 463, 469, 469, 478, 478, 499, 499, 524, 589, 612], "ζ = 1/2": [40, 40, 94, 98, 100, 100, 132, 132, 140, 142, 142, 175, 210, 210, 234, 255, 295, 295, 349, 349, 366, 366, 421, 447, 452, 454, 454, 469, 469, 482, 482, 495, 495, 547, 576, 609]}}, "density_of_states": {"bin_width_cm-1": 40, "percent_of_modes": [1, 6, 9, 13, 9, 4, 3, 7, 4, 5, 5, 16, 10, 3, 4, 2]}, "mean_frequency_cm-1": 309, "mean_frequency_by_element_cm-1": {"Li": 444, "Tl": 114, "F": 260}, "debye_temperature_of_the_mean_frequency_K": 593, "widest_gap_cm-1": 22, "branch_groups": [{"branches": 34, "range_cm-1": [0, 554], "kinetic_energy_percent": {"F": 61, "Li": 31}}, {"branches": 2, "range_cm-1": [576, 617], "kinetic_energy_percent": {"Li": 79, "F": 21}}], "zero_point_energy_meV_per_atom": 57.5, "vibrational_free_energy_meV_per_atom": {"50 K": 57, "100 K": 55, "200 K": 43, "298 K": 24, "600 K": -74, "1000 K": -261}, "vibrational_entropy_J_per_K_mol_atoms": {"50 K": 2.2, "100 K": 6.7, "200 K": 15.5, "298 K": 22.8, "600 K": 38.3, "1000 K": 50.6}, "isochoric_heat_capacity_J_per_K_mol_atoms": {"50 K": 4.1, "100 K": 9.1, "200 K": 16.5, "298 K": 20.2, "600 K": 23.6, "1000 K": 24.4}, "isochoric_specific_heat_at_298_K_J_per_g_K": 0.663, "mean_on_site_force_constant_N_per_m": {"Li": 87, "Tl": 308, "F": 97}, "rms_displacement_along_one_axis_at_298_K_Å": {"Li": 0.131, "Tl": 0.108, "F": 0.14}, "rms_displacement_along_one_axis_at_0_K_Å": {"Li": 0.082, "Tl": 0.035, "F": 0.07}}, "structure": {"cell": {"a": 8.606}, "sites": [["Li", "16e", 0.3738, 0.3738, 0.3738], ["Tl", "4a", 0, 0, 0], ["F", "4c", 0.25, 0.25, 0.25], ["F", "24f", 0.2528, 0, 0]], "relaxed_in": "r²SCAN", "starting_structure": "a calculated one, made by putting other elements into a structure from the Materials Project or the Crystallography Open Database and relaxing it with the learned potential PET-OMat"}, "ground_state": {"method": "r²SCAN", "program": "dft", "energy_above_hull_meV_per_atom": 34, "magnetic_order": "none"}, "notes_on_the_results": {"notes": ["The zone's boundary is listed only where a wave doubles the cell. The softest mode there has 69% of its kinetic energy on Tl and 27% on F, and moves the atoms mostly across the wavevector."]}, "run_times": {"this_property": ["r²SCAN single point, 22 runs: from 9 s (12 atoms, 4×4×4 k-mesh) to 25 s (24 atoms, 32 k-points) on 4 vCPUs, summing to 6.5 min.", "r²SCAN single point, 52 runs (48 atoms, 16 k-points): 15 to 28 s each on 16 vCPUs (Intel Xeon), summing to 16 min.", "r²SCAN DFPT permittivity and Born charges with their ground state (12 atoms, 4×4×4 k-mesh, further k-points of its own for the field's response): 20 s on 4 vCPUs (Intel Xeon).", "phonopy, phonon spectrum and thermal properties from given force constants (12 atoms): 4 s on 4 vCPUs (AMD EPYC).", "phonopy, phonon density of states from given force constants (12 atoms): 4 s on 4 vCPUs (AMD EPYC).", "phonopy, phonon dispersion from given force constants (12 atoms): 2 s on 4 vCPUs (AMD EPYC).", "Together these used 4.8 vCPU-hours."]}}